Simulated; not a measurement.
{"step": "Rh(acac)(cod)* → Rh(cod)* + acac*", "covered_by": "H*, 8 in the cell, or 5.1 a nm²", "abbreviations": {"acac": "acetylacetonate, C5H7O2", "cod": "1,5-cyclooctadiene, C8H12"}, "face": "Rh(111)", "about": "Part of a network of reactions for the thermal atomic layer deposition of Rh on itself. The slab was cut from the crystal at rev-vdW-DF2's lattice (a = 3.811 Å), and is 6.6 Å thick, with its lowest 50% of atoms held. In rev-vdW-DF2's tests of this slab with Cl, CO and an adatom, a finer k-mesh than the energies' moved an energy of adsorption by up to 0.01 eV (0.6%), a wider cell (where the site was the same) by 0.04 eV (2.1%), and more held layers by 0.06 eV (3.0%), where the percentages are of those energies' mean size. The clean slab has no moment in rev-vdW-DF2, but r²SCAN+rVV10 has a magnetic state that is 3 meV an atom lower, which isn't used.", "method": "Plane-wave PAW DFT in our DFT code. rev-vdW-DF2 made the structures and vibrations, from starts that learned potentials proposed, and r²SCAN+rVV10, optB88-vdW and RPBE are single points on those structures. optB88-vdW is close kin to rev-vdW-DF2, so their agreement shows little. RPBE has no dispersion, so it binds large fragments too weakly, to the slab and to each other. A star marks what is adsorbed. Energies are electronic, with no zero-point energy unless they say so. PET-MAD ran with D3 dispersion. The slab is Rh100, with its lowest 50 atoms held, in a cell of 1.57 nm² by 25 Å, with a dipole correction. Its k-mesh is 2×2 shifted for structures and 3×3 for energies, which are extrapolated from a Gaussian smearing of 0.2 eV. Each energy had a search for lower electronic states. rev-vdW-DF2's also tested for a magnet, and the other methods have spin only where it found one. In a bond or a structure the slab's atoms are marked (s) and the layer's (l), and z is from the slab's highest atom under the layer alone. Atoms count as bonded within 1.22 times the sum of their covalent radii plus 0.1 Å, and hollows of different stacking aren't told apart. Wavenumbers are with the slab held still, so by the reduced mass the stretch of a bond to one of its atoms is too low, by up to about half where that atom is much the lighter. The layer is held still too, so the stretch of a heavy atom's bond to one of its light atoms can be several times too low. The layer's copies are spectators, and whatever the equation names is added to them. Every structure has that same count, which stay whole on the slab but are arranged anew, and its energy is taken against the layer alone, as its own search arranged it, which needn't be the lowest way. What is added can squeeze the spectators into the rest of a small cell, which can cost more than on a wide face at this coverage. Only a metal atom that is added, bare or in a complex, may bond to spectators, and not if one of its ligands is their like. Any other bond to one counts as another species, and so as another step. Whether such a layer would form, or last at a process's temperature, isn't tested here. Each reactant and product is at its lowest found, in a cell of its own with the whole layer. But Rh(acac)(cod)* was sought by landing the free molecule, so a lower form may lie behind a barrier. A path may pass through such a form, and the values still count from the given one.", "the_layer_alone_in_rev-vdW-DF2": {"copies_by_their_bonds": {"H to 3 Rh": 8}}, "search": "The learned potential PET-MAD began 32 scans, tried tops in 80 further arrangements of the spectators, and refined the lowest. DFT tried 3 of its lowest paths, and a lower one may exist. Moves between sites, of the spectators too, are taken to be faster than the step.", "known_errors": ["Against 15 barriers of small molecules on Ru, Rh, Ir and NiAl, derived from measurements (three are those of functionals that match molecular beams, one of them RPBE), the mean absolute error was 0.41 eV (46% of the mean size) in rev-vdW-DF2, 0.50 (55%) in r²SCAN+rVV10, 0.35 (39%) in optB88-vdW and 0.16 (18%) in RPBE. On average rev-vdW-DF2 put the 7 from the gas 0.56 eV (77%) too low, the 5 splittings on the surface 0.29 eV (31%) too low and the 3 recombinations 0.28 eV (22%) too high. In rev-vdW-DF2, 29 differences between them of over 0.2 eV (0.87 on average) were 58% off, and 86% had the right sign. So rev-vdW-DF2 missed our pass mark (0.2 eV and 25%, with differences under 50% off and 85% right in sign). RPBE met it. Trends between faces are barely tested. No measured case had a halogen, a precursor or a large ligand, or was on Mo or a silicide.", "In all 26 whole reactions that were checked against tabulated enthalpies (of metal halides, carbonyls and RuO₄), all four methods put the way from the gaseous precursor to the film too far uphill, by a mean 1.6 to 1.9 eV a molecule (47% to 57% of the mean size). Their spread doesn't show this error, and how it's shared among the steps is unknown.", "That check is of clean faces. Among spectators only two values were checked, water's binding among O on Ru and CO's barrier to burning among O on Rh (with 0.44 of a layer, against the measured 0.5), and the mean absolute error was 0.18 eV (20% of the mean size) in rev-vdW-DF2, 0.33 (37%) in r²SCAN+rVV10, 0.18 (21%) in optB88-vdW and 0.27 (30%) in RPBE. These are too few for a pass.", "A lower arrangement may exist. A fragment that is no step's reactant has seldom had such a start.", "Of 161 random states and tops on covered faces, a search twice as long from another seed found one lower by over 0.1 eV for 29 (18%), by 1.12 eV at most, and only a higher one for 25. It found one for 1 of the 2 that had none.", "In 14 random cases with no spin in the narrower cells, VASP's r²SCAN+rVV10 gave the saddles' heights over their two ends within 0.008 eV of this program's on average (1.0% of their mean size), and 0.04 eV at worst."], "outcome": "The top is a saddle that was converged on DFT's forces, with a negative curvature along its mode. DFT relaxations from its two sides gave the structures before and after it. Those could stop at 0.05 eV/Å, so either may be a shelf and no true minimum. It's the highest point of a path of several stages, not all of which DFT followed. The Rh–O distance is already 2.43 Å in the minimum before this saddle, which is past what counts as a bond. ", "top_above_the_reactants_eV": {"covered": {"rev-vdW-DF2": 0.34, "r²SCAN+rVV10": 0.43, "optB88-vdW": 0.35, "RPBE": 0.24, "range": "0.19 eV, 56% of their mean size (0.09 eV without RPBE)"}, "clean": {"rev-vdW-DF2": 0.35, "r²SCAN+rVV10": 0.48, "optB88-vdW": 0.36, "RPBE": 0.08}}, "top_above_the_free_molecule_eV": {"covered": {"rev-vdW-DF2": -2.25, "r²SCAN+rVV10": -2.87, "optB88-vdW": -2.31, "RPBE": 0.89, "range": "3.76 eV, 181% of their mean size (0.62 eV without RPBE)", "signs": "differ, but only by RPBE's"}, "clean": {"rev-vdW-DF2": -2.33, "r²SCAN+rVV10": -2.9, "optB88-vdW": -2.38, "RPBE": 0.59}}, "rise_of_the_top_from_the_clean_face_eV": {"rev-vdW-DF2": 0.08, "r²SCAN+rVV10": 0.02, "optB88-vdW": 0.07, "RPBE": 0.3, "range": "0.28 eV, 238% of their mean size (0.06 eV without RPBE)", "signs": "too near zero to tell"}, "entrance": "PET-MAD pressed the molecule through the layer onto the slab and lifted it off in several ways, and DFT relaxed only the highest point of the lowest one or two, with the height of its centre held and springs that keep its bonds from stretching far, which can raise it. A point whose layer then moved by over 0.8 Å is passed over, so the easiest way in may be lower. It lay 2.8 Å from the slab, and at -0.79 eV against the free molecule in rev-vdW-DF2. So no clear barrier over the gas was seen, but the potential may hide one further in.", "rates": {"about": "By transition-state theory, at kT/h over the highest in free energy of the top and the two sides, with no tunnelling, diffusion or count of equivalent paths. Where two fragments meet, a constant is per site, and is to be multiplied by both coverages. The adsorbate's atoms vibrate harmonically on a rigid slab, with imaginary modes and those under 50 cm⁻¹ raised to that, which understates the entropy of what is loosely bound. They leave out the layer's own vibrations and the entropy of its arrangements. The products apart have no energy here, so no rise to them is counted.", "°C": [200, 300, 400], "forward": {"rev-vdW-DF2_zero_point_change_to_the_top_eV": -0.05, "rev-vdW-DF2_prefactor_over_the_top_at_300_°C_per_s": "2.1e+13", "log10_rate_constant_per_s": {"rev-vdW-DF2": [10.1, 10.7, 11.2], "r²SCAN+rVV10": [9.2, 10.0, 10.5], "optB88-vdW": [10.0, 10.7, 11.1], "RPBE": [11.2, 11.7, 12.0], "range": [2.0, 1.7, 1.5], "range_without_RPBE": [0.9, 0.7, 0.7]}}, "from_the_gas": {"about": "Of an ideal gas that is trapped at every collision, and then either leaves or takes this step, on 15 sites a nm². It assumes a free way to where the path begins, which may be a ready hole in the layer, so the real chance may be orders of magnitude lower.", "collisions_per_site_and_s_at_10_Pa": [4600.0, 4200.0, 3800.0], "log10_chance_per_collision_if_the_way_in_is_free": {"rev-vdW-DF2": [0.0, 0.0, 0.0], "r²SCAN+rVV10": [0.0, 0.0, 0.0], "optB88-vdW": [0.0, 0.0, 0.0], "RPBE": [-15.8, -14.2, -13.0], "range": [15.8, 14.2, 13.0], "range_without_RPBE": [0.0, 0.0, 0.0]}}}, "in_rev-vdW-DF2": {"apart": {"Rh(acac)(cod)*": "Rh to 2 Rh; C to 1 Rh (×3); O to 1 Rh (×2)"}, "along_the_path": {"before": {"eV_against_the_top_on_the_structures_mesh": -0.03, "parting_Rh1–O15_Å": 2.43, "bonded": "Rh to 3 Rh; C to 1 Rh (×3); O to 1 Rh (×2)"}, "top": {"eV_against_the_top_on_the_structures_mesh": 0.0, "parting_Rh1–O15_Å": 2.75, "bonded": "Rh to 3 Rh; C to 1 Rh (×3); O to 1 Rh (×2)"}, "after": {"eV_against_the_top_on_the_structures_mesh": -0.3, "parting_Rh1–O15_Å": 3.41, "bonded": "Rh to 3 Rh; C to 1 Rh (×3); O to 1 Rh; O to 2 Rh"}}, "at_the_top": {"bonds_to_the_slab_Å": {"Rh1–Rh(s)": [2.56, 2.64, 3.05], "C6–Rh(s)": [2.21], "O7–Rh(s)": [2.08], "C8–Rh(s)": [2.22], "C10–Rh(s)": [2.15], "O15–Rh(s)": [2.11]}, "own_bonds_Å": {"C2–C6": 1.51, "C6–O7": 1.33, "C6–C8": 1.45, "C8–C10": 1.48, "C10–C11": 1.51, "C10–O15": 1.37, "Rh1–C16": 2.17, "Rh1–C18": 2.17, "C16–C18": 1.41, "C18–C20": 1.51, "C20–C23": 1.54, "Rh1–C26": 2.15, "C23–C26": 1.52, "Rh1–C28": 2.12, "C26–C28": 1.42, "C28–C30": 1.51, "C16–C33": 1.52, "C30–C33": 1.54}, "bader_charge_e": -0.41, "bader_charges_e": {"Rh1": 0.36, "C2": 0.02, "C6": 0.61, "O7": -1.03, "C8": -0.1, "C10": 0.5, "C11": 0.03, "O15": -0.98, "C16": -0.09, "C18": -0.07, "C20": 0.04, "C23": 0.05, "C26": -0.09, "C28": -0.08, "C30": 0.05, "C33": 0.05}, "work_function_eV": {"the_layer_alone": 5.48, "with_it": 4.3}, "wavenumbers_cm-1": "36i 43 56 68 75 80 102 114 139 156 169 181 183 195 223 227 230 260 278 287 308 315 340 354 365 407 416 452 463 478 501 527 561 609 654 671 754 768 787 805 809 835 839 852 873 878 931 935 958 967 973 978 986 989 989 1052 1069 1083 1135 1148 1151 1159 1190 1202 1207 1217 1261 1278 1284 1311 1317 1332 1339 1340 1346 1380 1394 1401 1407 1412 1413 1416 1432 1439 1459 1462 2828 2874 2879 2891 2900 2907 2940 2940 2954 2956 2973 2976 2983 2992 3015 3020 3036 3036 3045", "to_the_nearest_spectators_Å": ["H27–H(l) 2.68", "H22–H(l) 2.72", "H9–H(l) 2.87"], "structure_Å": "Rh1 0.00 0.00 2.11; C2 -2.65 4.87 2.89; H3 -2.33 4.70 3.94; H4 -1.98 5.63 2.47; H5 -3.68 5.25 2.88; C6 -2.51 3.56 2.14; O7 -1.25 3.16 1.98; C8 -3.66 2.69 2.07; H9 -4.56 3.14 2.50; C10 -3.80 1.22 2.00; C11 -4.76 0.58 2.98; H12 -4.31 0.59 3.99; H13 -4.96 -0.46 2.70; H14 -5.72 1.13 3.02; O15 -2.70 0.43 1.76; C16 -0.15 1.04 4.01; H17 -1.09 1.61 3.91; C18 0.95 1.55 3.31; H19 0.81 2.49 2.77; C20 2.39 1.16 3.55; H21 2.80 1.72 4.42; H22 2.97 1.50 2.67; C23 2.60 -0.35 3.72; H24 3.62 -0.61 3.38; H25 2.55 -0.64 4.79; C26 1.60 -1.17 2.93; H27 2.07 -1.80 2.15; C28 0.35 -1.65 3.39; H29 -0.05 -2.54 2.88; C30 -0.25 -1.37 4.75; H31 -1.32 -1.60 4.69; H32 0.17 -2.07 5.50; C33 -0.06 0.09 5.19; H34 0.90 0.22 5.71; H35 -0.84 0.35 5.93; Rh(s) -0.58 -1.17 -0.09; Rh(s) -1.84 1.15 -0.02; Rh(s) 0.81 1.23 -0.08; Rh(s) -3.29 3.56 0.07; Rh(s) -0.61 3.53 0.03; Rh(s) -4.62 1.21 0.01; H(l) 2.13 -4.21 0.95; H(l) 4.79 0.42 0.95; H(l) -5.97 5.12 0.96"}}, "notes": ["On the clean face, the Rh–O distance is already 2.63 Å in the minimum before the saddle, which is past what counts as a bond.", "In RPBE the reactant lies above the free molecule at this structure, so barriers and rates from that state mean little there."], "run_times": ["a search for a fragment's layers with the learned potential PET-MAD (137 atoms): 1,607 s on 16 vCPUs (AMD EPYC).", "anneals by molecular dynamics, and relaxations with a learned potential, and not DFT (108 atoms): 67 s on one shared H100.", "relaxations with a learned potential, and not DFT (108 atoms): 1 s on one shared H100.", "rev-vdW-DF2 relaxation of a slab in our DFT code, 4 runs (108 atoms): 54 to 100 s each on 16 vCPUs (AMD EPYC, Intel Xeon).", "rev-vdW-DF2 single point on a slab in our DFT code, with a search for lower electronic states, 4 runs (108 to 143 atoms): 47 to 1,363 s each on 16 vCPUs (AMD EPYC).", "a search for a fragment's poses with the learned potential PET-MAD (135 atoms): 2,110 s on 16 vCPUs (AMD EPYC).", "a search for a step's saddles with the learned potential PET-MAD, 2 runs (135 to 143 atoms): 1,819 to 2,506 s each on 16 vCPUs (AMD EPYC).", "a search for a fragment's poses among spectators with the learned potential PET-MAD (143 atoms): 1,866 s on 16 vCPUs (Intel Xeon).", "rev-vdW-DF2 search for a saddle and its ends in our DFT code, with the learned potential PET-MAD choosing the steps, 2 runs (143 atoms): 1,008 to 7,418 s each on 16 vCPUs (AMD EPYC, Intel Xeon).", "r²SCAN+rVV10 single point on a slab in our DFT code, with a search for lower electronic states, 2 runs (108 to 143 atoms): 353 to 591 s each on 16 vCPUs (AMD EPYC, Intel Xeon).", "optB88-vdW single point on a slab in our DFT code, with a search for lower electronic states, 2 runs (108 to 143 atoms): 99 to 225 s each on 16 vCPUs (AMD EPYC, Intel Xeon).", "RPBE single point on a slab in our DFT code, with a search for lower electronic states, 2 runs (108 to 143 atoms): 66 to 290 s each on 16 vCPUs (AMD EPYC, Intel Xeon).", "rev-vdW-DF2 force constants of an adsorbate by finite differences in our DFT code, 6 runs (143 atoms): 1,569 to 5,294 s each on 16 vCPUs (AMD EPYC, Intel Xeon)."]}